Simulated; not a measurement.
{"formula": "TlAg5Te4", "space_group": "Immm", "property": "plasma frequency and Fermi velocity", "method": {"name": "r²SCAN+rVV10", "program": "The DFT code and BoltzTraP2 26.3.1", "known_error": "In our tests on 28 metals, its plasma frequencies missed the measured ones by 13% in the median and were mostly too high, most of all in the magnets Fe and FeSn, at 1.7 and 2.6 times the measured."}, "notes": ["BoltzTraP2 interpolated the bands from 359 irreducible k-points. The sums over the Fermi surface are at 300 K, without spin–orbit coupling. The plasma frequency is Drude's, unscreened. All electrons are taken to have one mean free path λ, which isn't calculated. Correlations that make electrons heavier are left out."], "values": {"plasma_frequency_eV": 2.78, "rms_fermi_velocity_1e5_m_per_s": 4.9, "resistivity_times_mean_free_path_1e-16_ohm_m2": 35.1, "lowest_plasma_frequency_eV": 1.63, "highest_plasma_frequency_eV": 3.52, "resistivity_times_mean_free_path_along_best_axis_1e-16_ohm_m2": 23.7, "resistivity_times_mean_free_path_along_worst_axis_1e-16_ohm_m2": 66.3}, "structure": {"cell": {"a": 4.258, "b": 8.433, "c": 15.204}, "sites": [["Tl", "2a", 0, 0, 0], ["Ag", "2d", 0.5, 0, 0.5], ["Ag", "8l", 0, 0.277, 0.3176], ["Te", "4h", 0, 0.2106, 0.5], ["Te", "4i", 0, 0, 0.2175]], "relaxed_in": "r²SCAN+rVV10", "starting_structure": "a calculated one from the Alexandria database"}, "ground_state": {"method": "r²SCAN+rVV10", "program": "dft", "energy_above_hull_meV_per_atom": 81, "magnetic_order": "none"}, "notes_on_the_results": {"notes": ["The plasma frequency is 3.52 eV along a, 2.83 along b and 1.63 along c, with a root mean square of 2.78. On their own k-mesh, these sums have 0.34 states per eV and atom at the Fermi level.", "The resistivity times λ is 23.7 × 10⁻¹⁶ Ω m² along a, 35.4 along b and 66.3 along c, with a harmonic mean of 35.1."]}, "run_times": {"this_property": ["r²SCAN+rVV10 single point with band energies, 5 runs (10 atoms, 192 k-points): from 14 s (bands at 159 k-points) to 38 s (bands at 320 k-points) on 16 vCPUs (Intel Xeon), summing to 2.1 min.", "BoltzTraP2, band interpolation and Boltzmann transport, 3 runs (10 atoms, 5 bands): from 4 s (60 irreducible k-points) to 5 s (159 irreducible k-points) on 4 vCPUs (Intel Xeon), summing to 13 s.", "Together these used 34 vCPU-minutes."]}}